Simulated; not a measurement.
{"step": "cyclo[C(CH3)(SiI2)CHCHCHCH]* → cyclo[C(CH3)(SiI)CHCHCHCH]* + I*", "face": "ZrSi₂(021)", "about": "Part of a network of reactions for the thermal atomic layer deposition of ZrSi2 on itself. The slab was cut from the crystal at rev-vdW-DF2's lattice (a = 3.698, b = 14.789, c = 3.674 Å), and is 8.9 Å thick, with its lowest 56% of atoms held and Si outermost. In rev-vdW-DF2 it had the lowest surface energy, by only 2.8%, of 36 endings of 9 low-index faces that aren't polar, each in its smallest cell, at chemical potentials midway between those of the film's equilibria with its two neighbouring solids. In rev-vdW-DF2's tests of this slab with Cl, CO and an adatom, a finer k-mesh than the energies' moved an energy of adsorption by up to 0.02 eV (1.3%), a wider cell (where the site was the same) by 0.03 eV (2.3%), and more held layers by 0.10 eV (7.1%), where the percentages are of those energies' mean size. By rev-vdW-DF2's static energies this ending would take up more Si even at the film's Si-poor limit, so a lone fragment here binds to a face that would probably be partly covered.", "method": "Plane-wave PAW DFT in our DFT code. rev-vdW-DF2 made the structures and vibrations, from starts that learned potentials proposed, and r²SCAN+rVV10, optB88-vdW and RPBE are single points on those structures. optB88-vdW is close kin to rev-vdW-DF2, so their agreement shows little, and RPBE has no dispersion, so it binds large fragments too weakly. A star marks what is adsorbed. Each fragment is alone in its cell on a clean face, where a film that grows is crowded and rough. Energies are electronic, with no zero-point energy unless they say so. The slab is Zr18Si36, with its lowest 30 atoms held, in a cell of 0.92 nm² by 27.5 Å, with a dipole correction. Its k-mesh is 2×2 shifted for structures and 3×3 for energies, which are extrapolated from a Gaussian smearing of 0.2 eV. Each energy had a search for lower electronic states. rev-vdW-DF2's also tested for a magnet, and the other methods have spin only where it found one. Wavenumbers are with the slab held still, so by the reduced mass the stretch of a bond to one of its atoms is too low, by up to about half where that atom is much the lighter. Reactants and products are each at their lowest found, and apart, from runs that aren't among those timed here. Atoms count as bonded within 1.22 times the sum of their covalent radii plus 0.1 Å, and hollows of different stacking aren't told apart.", "search": "The learned potential PET-MAD began 18 scans and 40 guesses with the bonds half made, and refined the lowest, which it also tried at 24 other places. Another learned potential climbed from 32 copies of the lowest tops. DFT tried 2 of the lowest paths, and a lower one may exist. Moves between sites and conformers are taken to be faster than the step. One calculator jumped between all these structures, which is the likely cause of any warning on its trajectory's energy.", "known_errors": ["Against 15 barriers of small molecules on Ru, Rh, Ir and NiAl, derived from measurements (three are those of functionals that match molecular beams, one of them RPBE), the mean absolute error was 0.41 eV (46% of the mean size) in rev-vdW-DF2, 0.50 (55%) in r²SCAN+rVV10, 0.35 (39%) in optB88-vdW and 0.16 (18%) in RPBE. On average rev-vdW-DF2 put the 7 from the gas 0.56 eV (77%) too low, the 5 splittings on the surface 0.29 eV (31%) too low and the 3 recombinations 0.28 eV (22%) too high. In rev-vdW-DF2, 29 differences between them of over 0.2 eV (0.87 on average) were 58% off, and 86% had the right sign. So rev-vdW-DF2 missed our pass mark (0.2 eV and 25%, with differences under 50% off and 85% right in sign). RPBE met it. Trends between faces are barely tested. No measured case had a halogen, a precursor or a large ligand, or was on Mo or a silicide.", "A random 162 steps were searched again on PET-MAD alone, about three times as hard and from another seed. In rev-vdW-DF2 its top was over 0.1 eV lower (about 14% of a typical barrier) in 24, and that much higher in 11. Only 10 of the lower ones were converged saddles that lead to the products, and those were at most 0.5 eV lower.", "As a test of the program alone, VASP made r²SCAN+rVV10 single points on the same structures for 1099 steps of smaller fragments without spin. Its barriers differed from our DFT code's by a mean 0.004 eV (0.6% of their mean size), and by at most 0.03."], "outcome": "The top is a saddle that was converged on DFT's forces, with a negative curvature along its mode. DFT relaxations from its two sides gave the structures before and after it. Those could stop at 0.05 eV/Å, so either may be a shelf and no true minimum.", "top_above_the_reactants_eV": {"rev-vdW-DF2": 0.13, "r²SCAN+rVV10": 0.33, "optB88-vdW": 0.21, "RPBE": 0.03, "range": "0.30 eV, 171% of their mean size (0.20 eV without RPBE)"}, "reaction_energy_eV": {"rev-vdW-DF2": -1.05, "r²SCAN+rVV10": -1.24, "optB88-vdW": -0.98, "RPBE": -1.29, "range": "0.31 eV, 27% of their mean size (0.26 eV without RPBE)", "signs": "agree"}, "rates": {"about": "By transition-state theory, at kT/h over the highest in free energy of the top and the two sides, with no tunnelling, diffusion or count of equivalent paths. Where two fragments meet, a constant is per site, and is to be multiplied by both coverages. The adsorbate's atoms vibrate harmonically on a rigid slab, with imaginary modes and those under 50 cm⁻¹ raised to that, which understates the entropy of what is loosely bound.", "°C": [200, 300, 400], "forward": {"rev-vdW-DF2_zero_point_change_to_the_top_eV": -0.03, "rev-vdW-DF2_prefactor_over_the_top_at_300_°C_per_s": "3.2e+12", "log10_rate_constant_per_s": {"rev-vdW-DF2": [11.4, 11.6, 11.7], "r²SCAN+rVV10": [9.2, 9.8, 10.2], "optB88-vdW": [10.5, 10.9, 11.1], "RPBE": [12.4, 12.5, 12.5], "range": [3.2, 2.7, 2.3], "range_without_RPBE": [2.2, 1.8, 1.5]}}, "backward": {"rev-vdW-DF2_zero_point_change_to_the_top_eV": -0.02, "rev-vdW-DF2_prefactor_over_the_top_at_300_°C_per_s": "4.8e+12", "log10_rate_constant_per_s": {"rev-vdW-DF2": [0.3, 2.5, 4.0], "r²SCAN+rVV10": [-3.8, -0.9, 1.1], "optB88-vdW": [0.2, 2.4, 4.0], "RPBE": [-1.2, 1.3, 3.0], "range": [4.1, 3.4, 2.9], "range_without_RPBE": [4.1, 3.4, 2.9]}}}, "in_rev-vdW-DF2": {"apart": {"cyclo[C(CH3)(SiI2)CHCHCHCH]*": "Si to 1 Si; I to 1 Zr; C to 1 Zr (×3); C to 1 Si", "cyclo[C(CH3)(SiI)CHCHCHCH]*": "Si to 2 Si and 1 Zr; C to 1 Si (×2)", "I*": "I to 1 Si and 1 Zr"}, "along_the_path": {"before": {"eV_against_the_top_on_the_structures_mesh": 0.0, "parting_Si6–I8_Å": 2.93, "bonded": "Si to 2 Si and 1 Zr; I to 1 Si and 1 Zr; C to 1 Si (×2); C to 1 Zr"}, "top": {"eV_against_the_top_on_the_structures_mesh": 0.0, "parting_Si6–I8_Å": 3.24, "bonded": "Si to 2 Si and 1 Zr; I to 1 Si and 1 Zr; C to 1 Si (×2); C to 1 Zr (×2)"}, "after": {"eV_against_the_top_on_the_structures_mesh": 0.0, "parting_Si6–I8_Å": 3.46, "bonded": "Si to 1 Zr; I to 1 Si and 1 Zr; C to 1 Si (×2); C to 1 Zr (×2)"}}, "at_the_top": {"bonds_to_the_slab_Å": {"Si6–Zr(s)": [2.65], "Si6–Si(s)": [2.9, 2.91], "I8–Si(s)": [2.95], "I8–Zr(s)": [3.13], "C9–Si(s)": [1.99], "C11–Zr(s)": [2.89], "C13–Zr(s)": [2.82], "C15–Si(s)": [1.96]}, "own_bonds_Å": {"C1–C5": 1.53, "C5–Si6": 1.94, "Si6–I7": 2.54, "C5–C9": 1.56, "C9–C11": 1.5, "C11–C13": 1.36, "C5–C15": 1.55, "C13–C15": 1.5}, "bader_charge_e": -1.64, "bader_charges_e": {"C1": 0.03, "C5": -0.56, "Si6": 0.92, "I7": -0.46, "I8": -0.41, "C9": -0.54, "C11": -0.13, "C13": -0.15, "C15": -0.56}, "work_function_eV": {"clean": 4.95, "with_it": 4.4}, "d_band_centre_of_the_bonded_atoms_when_clean_eV": 1.3, "largest_move_of_a_slab_atom_Å": 0.21, "wavenumbers_cm-1": "21 23 39 50 70 84 98 128 140 163 204 236 252 270 321 357 391 443 591 620 707 742 748 798 852 872 941 952 976 990 1041 1066 1076 1100 1173 1224 1282 1353 1431 1436 1490 2922 2953 2969 2986 3011 3075 3092", "structure_Å": "C1 0.00 0.00 3.92; H2 -0.95 -0.39 4.33; H3 0.08 1.06 4.21; H4 0.83 -0.55 4.40; C5 0.07 -0.17 2.41; Si6 -1.26 0.73 1.31; I7 -3.24 1.14 2.83; I8 0.09 3.65 1.74; C9 -0.04 -1.66 1.99; H10 -0.61 -2.27 2.71; C11 1.39 -2.09 1.77; H12 1.71 -3.13 1.76; C13 2.22 -1.01 1.69; H14 3.31 -1.05 1.62; C15 1.45 0.27 1.86; H16 1.94 1.03 2.49; Zr(s) -1.07 0.38 -1.31; Si(s) -1.77 2.99 -0.46; Si(s) 1.34 0.96 0.03; Zr(s) 1.03 3.40 -1.24; Si(s) -0.70 -2.05 0.15; Zr(s) 1.91 -1.67 -1.03"}}, "doubts": ["Some of these results are doubtful; see the notes after them."], "notes_on_the_results": {"doubts": ["On a rigid slab the saddle has no imaginary mode, so its lowest one is left out of the rates."]}, "run_times": ["a search for a fragment's poses with the learned potential PET-MAD (70 atoms): 589 s on 16 vCPUs (AMD EPYC).", "a search for a step's saddles with the learned potential PET-MAD (70 atoms): 446 s on 16 vCPUs (Intel Xeon).", "rev-vdW-DF2 search for a saddle and its ends in our DFT code, with the learned potential PET-MAD choosing the steps, 2 runs (70 atoms): 245 to 751 s each on 16 vCPUs (Intel Xeon).", "rev-vdW-DF2 relaxation of a slab in our DFT code (54 atoms): 18 s on 16 vCPUs (AMD EPYC).", "rev-vdW-DF2 single point on a slab in our DFT code, with a search for lower electronic states, 3 runs (54 to 70 atoms): 10 to 330 s each on 16 vCPUs (AMD EPYC, Intel Xeon).", "r²SCAN+rVV10 single point on a slab in our DFT code, with a search for lower electronic states, 2 runs (54 to 70 atoms): 82 to 227 s each on 16 vCPUs (AMD EPYC, Intel Xeon).", "optB88-vdW single point on a slab in our DFT code, with a search for lower electronic states, 2 runs (54 to 70 atoms): 61 to 75 s each on 16 vCPUs (Intel Xeon).", "RPBE single point on a slab in our DFT code, with a search for lower electronic states, 2 runs (54 to 70 atoms): 39 to 42 s each on 16 vCPUs (Intel Xeon).", "searches for saddles and their ends with a learned potential, and not DFT (70 atoms): 24 s on one shared H100.", "rev-vdW-DF2 force constants of an adsorbate by finite differences in our DFT code, 3 runs (70 atoms): 304 to 546 s each on 16 vCPUs (AMD EPYC, Intel Xeon)."]}